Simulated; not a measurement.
{"material": "amorphous SiO₂/largely crystalline HfO₂ with an oxide layer of 50% Ba and 50% V", "family": "dipole layers between amorphous silica and largely crystalline hafnia", "design": {"dopant": "Ba", "codopant": "V", "share": 50}, "added_cations_1e14_per_cm2": {"Ba": 3.63, "V": 3.63}, "method": "Learned potentials made this structure. NEP89 quenched the two films, and PET-MAD relaxed them, and then, with every mass set to 25 u, melted the middle of the stack at 5000 K, held it at 3200 K for 4.5 ps, cooled it to 1400 K in 9 ps and then to 100 K, and relaxed it. r²SCAN at 500 eV (PAW, Γ point, dipole correction) then relaxed it for up to 12 steps, towards 0.12 eV/Å. Atoms tagged 0 stayed where the potentials put them, and those tagged 2 moved as one body. The undoped stacks' and crystalline oxides' values were calculated beforehand in the DFT code, with the same PAW files. A threshold shift is the vacuum step of a blank, which is the same stack with a layer of HfO₂, less this stack's.", "check_against_measurements": "This method missed its check: for six elements, differences between mean shifts were 0.32 V off, where 0.25 was allowed and predicting no change gives 0.44. That supports a large change's direction, and not its size. The other quantities are unchecked. No measured shift was compared for Ba. No measured shift was compared for V.", "limits": "There is no silicon channel, gate metal or fixed charge, and the layer was put at the interface by hand. The potentials have no explicit long-range electrostatics. PET-MAD's energies favour large dipoles more than r²SCAN's do, so it probably exaggerates differences between layers. The slab's free faces can set its gap. The melt's height is fixed by an assumed volume for each oxide, which the added thickness mostly repeats.", "note": "This is one small glass. Its step scatters from glass to glass by 0.6 to 1.2 V, depending on the layer, so only the mean of many is a prediction. A state's shares are as the DFT code divides it among the atoms, and another division would give other shares.", "zero_of_the_shifts": "The blank only adds HfO₂ to HfO₂, which should shift nothing, yet its vacuum step lies 0.26 ± 0.05 V from that of the stack with no layer, for an unknown cause. So the zero of these shifts is unsure by about that much, and those from the blank were mostly more negative than the measured ones.", "threshold_shift_of_all_cells_V": {"mean": -0.621, "standard_error": 0.083, "cells": 127, "mean_from_the_stack_with_no_layer": -0.362}, "r2SCAN": {"vacuum_step_hafnia_less_silica_eV": 0.052, "slab_gap_eV": 1.71, "highest_filled_state_shares": {"Si": 0.0, "O": 0.93, "Hf": 0.07, "V": 0.0, "Ba": 0.0}, "lowest_empty_state_shares": {"Si": 0.0, "O": 0.26, "Hf": 0.04, "V": 0.7, "Ba": 0.0}, "threshold_shift_V": -1.653, "largest_force_left_eV_per_angstrom": 0.449, "dopants": {"Ba": {"effective_coordination_number": 6.09, "oxygen_bond_angstrom": 2.742, "share_of_its_oxygens_on_Si": 0.71, "share_of_its_oxygens_on_Hf": 0.33}, "V": {"effective_coordination_number": 3.88, "oxygen_bond_angstrom": 1.715, "share_of_its_oxygens_on_Si": 0.25, "share_of_its_oxygens_on_Hf": 0.56}}, "Si_O_Si_bridges": 42, "oxygens_on_one_Si": 13, "O_O_bonds": 0}, "structure_from_the_learned_potentials": {"cell_angstrom": [10.5, 10.5, 30.0], "elements": "Si Si Si Si O Si O O O O O O O O Si O Si O O O O Si Si O Si O Si Si O Si O Si O O Si O O Si Si O Si O O O Si O Si O O O O O O O O Si O O O Si O O O O O O Si O O O Si O O O O Hf Hf Hf O O Hf O Hf O Hf O O Hf O O Hf Hf O O Hf Hf O O Hf Hf O O O O Hf O O Hf O Hf O O Hf O O O O O O O Hf O O O O Hf Hf O O O O O Hf Hf O O O O O O O O Hf Hf V O Ba Ba O O O O O O O O O O O V O V Ba O Ba V", "tags": "1011010101001010100110011001000000101001000111001101111100101101010111101222222221111221111221211111112211122121212122121112112122111222121222221111111111111111111111", "positions_angstrom": [[5.253, 10.014, 12.879], [0.029, 0.477, 6.344], [3.848, 1.91, 11.701], [1.338, 1.258, 9.996], [0.359, 4.674, 5.704], [8.218, 2.745, 11.374], [9.82, 3.483, 7.726], [7.265, 1.392, 11.374], [0.684, 6.24, 7.914], [0.727, 10.236, 17.493], [0.181, 1.954, 5.692], [3.672, 9.9, 7.996], [10.282, 7.609, 10.236], [10.15, 7.222, 5.715], [4.276, 3.998, 9.6], [7.643, 7.976, 5.793], [10.284, 6.254, 9.278], [6.54, 6.491, 7.591], [8.519, 3.264, 5.424], [5.733, 10.417, 9.573], [1.782, 7.733, 12.154], [5.299, 6.483, 8.603], [2.772, 0.63, 7.394], [1.279, 4.075, 12.385], [6.999, 10.473, 10.592], [7.267, 3.893, 7.646], [9.726, 9.904, 8.864], [1.345, 4.011, 10.77], [4.418, 3.445, 8.095], [9.18, 8.419, 6.22], [9.658, 9.838, 5.544], [4.358, 3.107, 6.524], [4.987, 6.878, 5.512], [2.139, 1.494, 8.622], [7.865, 5.018, 15.55], [1.559, 10.446, 6.552], [4.708, 0.588, 11.828], [0.732, 6.16, 6.284], [6.57, 6.749, 6.003], [5.336, 7.966, 9.196], [3.713, 6.039, 6.175], [9.44, 8.628, 7.839], [3.912, 6.239, 7.779], [4.678, 2.867, 10.686], [4.502, 9.355, 9.315], [4.249, 6.658, 12.04], [8.556, 4.02, 8.601], [9.779, 0.637, 7.788], [9.43, 2.377, 12.382], [10.053, 8.978, 12.701], [2.232, 6.563, 5.782], [0.596, 2.669, 10.208], [5.306, 5.287, 9.713], [6.574, 9.495, 11.937], [8.371, 2.985, 9.792], [0.124, 7.712, 11.918], [7.074, 5.351, 5.353], [8.817, 5.601, 8.924], [7.953, 4.253, 11.964], [9.993, 3.36, 6.115], [0.358, 5.172, 10.305], [2.418, 1.321, 11.217], [3.708, 4.437, 5.827], [0.475, 10.361, 9.863], [3.584, 1.677, 6.436], [9.91, 6.373, 12.557], [7.146, 3.866, 6.021], [2.755, 4.329, 10.036], [3.495, 8.956, 10.537], [8.362, 9.994, 9.837], [3.385, 7.979, 11.882], [5.812, 2.971, 5.791], [4.258, 2.786, 20.974], [0.774, 6.626, 24.594], [7.777, 6.626, 24.587], [4.276, 0.007, 23.117], [6.026, 2.672, 24.217], [7.776, 0.009, 23.118], [6.026, 4.142, 22.825], [9.528, 6.671, 22.632], [9.525, 2.671, 24.224], [2.574, 6.997, 15.849], [0.959, 9.442, 19.413], [0.841, 2.706, 20.918], [9.82, 4.391, 12.961], [6.027, 6.67, 22.632], [9.527, 4.143, 22.833], [7.715, 4.427, 18.897], [5.884, 5.614, 18.97], [9.49, 5.652, 18.988], [9.393, 7.012, 20.43], [7.777, 5.257, 23.114], [7.772, 3.819, 24.645], [0.748, 7.896, 20.808], [0.776, 5.259, 23.12], [3.594, 7.189, 17.426], [4.324, 0.228, 20.998], [7.53, 8.053, 20.248], [7.823, 9.797, 19.062], [2.49, 1.696, 20.574], [0.309, 2.572, 17.701], [5.344, 6.886, 16.386], [2.523, 1.423, 22.635], [2.525, 9.395, 22.833], [0.324, 3.776, 19.441], [1.054, 0.125, 20.952], [2.808, 0.199, 19.05], [0.774, 0.009, 23.12], [6.028, 1.42, 22.634], [6.02, 6.8, 20.551], [2.522, 6.674, 22.636], [6.117, 3.058, 19.281], [4.276, 5.258, 23.116], [4.562, 2.764, 15.777], [4.278, 6.624, 24.59], [0.919, 5.378, 20.794], [9.525, 9.394, 22.828], [4.277, 3.817, 24.643], [8.963, 3.149, 19.612], [6.027, 9.392, 22.828], [5.898, 1.489, 20.579], [8.193, 6.585, 16.067], [7.718, 5.568, 20.936], [0.775, 1.377, 24.595], [6.852, 8.425, 14.551], [2.372, 6.691, 20.451], [2.526, 2.671, 24.22], [7.165, 8.821, 17.32], [7.774, 9.068, 24.645], [0.773, 9.069, 24.646], [2.96, 0.744, 15.08], [4.572, 8.184, 19.924], [4.314, 4.14, 19.478], [2.525, 7.922, 24.221], [4.277, 9.066, 24.644], [0.776, 3.82, 24.647], [7.568, 0.306, 20.822], [7.776, 1.377, 24.594], [4.203, 5.578, 21.004], [4.275, 1.375, 24.589], [2.526, 4.144, 22.831], [9.525, 1.422, 22.638], [6.026, 7.92, 24.217], [9.525, 7.921, 24.218], [4.274, 9.744, 19.053], [3.099, 5.693, 18.699], [1.44, 9.183, 15.016], [8.48, 0.171, 13.798], [5.628, 0.423, 14.184], [2.584, 3.176, 19.091], [7.651, 4.202, 16.924], [4.044, 8.954, 13.11], [3.837, 2.62, 13.173], [9.57, 8.773, 19.168], [10.145, 0.967, 15.45], [9.219, 4.462, 14.79], [5.778, 0.151, 18.919], [8.719, 0.696, 17.911], [4.193, 9.186, 17.458], [4.264, 1.626, 14.666], [2.247, 8.024, 18.813], [10.214, 1.091, 17.124], [4.028, 5.215, 14.352], [6.652, 5.168, 14.491], [6.947, 6.65, 12.325], [6.848, 7.712, 16.078]]}, "structure_after_r2SCAN": {"cell_angstrom": [10.5, 10.5, 30.0], "elements": "Si Si Si Si O Si O O O O O O O O Si O Si O O O O Si Si O Si O Si Si O Si O Si O O Si O O Si Si O Si O O O Si O Si O O O O O O O O Si O O O Si O O O O O O Si O O O Si O O O O Hf Hf Hf O O Hf O Hf O Hf O O Hf O O Hf Hf O O Hf Hf O O Hf Hf O O O O Hf O O Hf O Hf O O Hf O O O O O O O Hf O O O O Hf Hf O O O O O Hf Hf O O O O O O O O Hf Hf V O Ba Ba O O O O O O O O O O O V O V Ba O Ba V", "tags": "1011010101001010100110011001000000101001000111001101111100101101010111101222222221111221111221211111112211122121212122121112112122111222121222221111111111111111111111", "positions_angstrom": [[5.384, 9.806, 13.057], [0.029, 0.477, 6.344], [3.98, 1.73, 11.697], [1.405, 1.196, 10.023], [0.359, 4.674, 5.704], [8.233, 2.725, 11.316], [9.82, 3.483, 7.726], [7.278, 1.387, 11.34], [0.684, 6.24, 7.914], [0.621, 10.237, 17.16], [0.181, 1.954, 5.692], [3.672, 9.9, 7.996], [10.299, 7.591, 10.19], [10.15, 7.222, 5.715], [4.334, 3.931, 9.623], [7.643, 7.976, 5.793], [10.301, 6.223, 9.278], [6.54, 6.491, 7.591], [8.519, 3.264, 5.424], [5.731, 10.419, 9.537], [1.751, 7.738, 12.099], [5.299, 6.483, 8.603], [2.772, 0.63, 7.394], [1.327, 4.137, 12.403], [6.985, 10.456, 10.583], [7.267, 3.893, 7.646], [9.726, 9.904, 8.864], [1.412, 3.992, 10.794], [4.418, 3.445, 8.095], [9.18, 8.419, 6.22], [9.658, 9.838, 5.544], [4.358, 3.107, 6.524], [4.987, 6.878, 5.512], [2.139, 1.494, 8.622], [7.668, 5.121, 15.203], [1.559, 10.446, 6.552], [4.853, 0.438, 11.924], [0.732, 6.16, 6.284], [6.57, 6.749, 6.003], [5.333, 7.956, 9.216], [3.713, 6.039, 6.175], [9.44, 8.628, 7.839], [3.912, 6.239, 7.779], [4.737, 2.732, 10.635], [4.502, 9.36, 9.311], [4.214, 6.705, 11.894], [8.556, 4.02, 8.601], [9.779, 0.637, 7.788], [9.438, 2.385, 12.335], [10.044, 9.012, 12.625], [2.232, 6.563, 5.782], [0.696, 2.612, 10.305], [5.35, 5.25, 9.693], [6.663, 9.433, 11.868], [8.411, 2.92, 9.733], [0.102, 7.731, 11.868], [7.074, 5.351, 5.353], [8.817, 5.601, 8.924], [7.993, 4.263, 11.818], [9.993, 3.36, 6.115], [0.389, 5.103, 10.259], [2.542, 1.155, 11.182], [3.708, 4.437, 5.827], [0.493, 10.335, 9.85], [3.584, 1.677, 6.436], [9.879, 6.392, 12.464], [7.146, 3.866, 6.021], [2.835, 4.309, 10.096], [3.45, 8.98, 10.484], [8.361, 10.004, 9.806], [3.347, 8.032, 11.839], [5.812, 2.971, 5.791], [4.136, 2.747, 20.598], [0.651, 6.586, 24.213], [7.655, 6.586, 24.206], [4.154, -0.033, 22.735], [5.903, 2.632, 23.836], [7.654, -0.031, 22.737], [5.904, 4.102, 22.443], [9.406, 6.631, 22.25], [9.403, 2.631, 23.842], [2.488, 6.931, 15.542], [0.836, 9.402, 19.052], [0.705, 2.657, 20.536], [9.812, 4.422, 12.862], [5.905, 6.63, 22.25], [9.404, 4.103, 22.452], [7.585, 4.466, 18.594], [5.7, 5.635, 18.594], [9.373, 5.699, 18.638], [9.223, 7.044, 20.057], [7.654, 5.217, 22.733], [7.65, 3.779, 24.263], [0.594, 7.859, 20.429], [0.654, 5.219, 22.738], [3.459, 7.132, 17.134], [4.218, 0.185, 20.601], [7.338, 8.048, 19.739], [7.711, 9.834, 18.643], [2.36, 1.66, 20.204], [0.238, 2.584, 17.348], [5.253, 6.874, 16.06], [2.4, 1.383, 22.253], [2.403, 9.355, 22.452], [0.222, 3.763, 19.09], [0.936, 0.09, 20.573], [2.695, 0.152, 18.672], [0.652, -0.031, 22.739], [5.906, 1.38, 22.253], [5.85, 6.798, 20.18], [2.4, 6.634, 22.255], [6.028, 3.069, 18.957], [4.154, 5.218, 22.734], [4.614, 2.892, 15.71], [4.155, 6.584, 24.209], [0.814, 5.322, 20.451], [9.403, 9.354, 22.447], [4.154, 3.777, 24.261], [8.851, 3.148, 19.186], [5.904, 9.352, 22.446], [5.779, 1.47, 20.21], [7.946, 6.78, 15.476], [7.569, 5.576, 20.54], [0.653, 1.337, 24.214], [6.293, 8.589, 14.053], [2.225, 6.644, 20.094], [2.404, 2.631, 23.839], [6.979, 8.904, 16.834], [7.652, 9.028, 24.263], [0.65, 9.029, 24.264], [3.022, 0.82, 15.169], [4.382, 8.16, 19.566], [4.187, 4.097, 19.109], [2.402, 7.882, 23.84], [4.154, 9.026, 24.263], [0.654, 3.78, 24.266], [7.472, 0.302, 20.392], [7.654, 1.337, 24.212], [4.074, 5.546, 20.631], [4.153, 1.335, 24.208], [2.404, 4.104, 22.45], [9.403, 1.382, 22.256], [5.904, 7.88, 23.836], [9.403, 7.881, 23.836], [4.164, 9.733, 18.693], [2.929, 5.63, 18.361], [1.535, 9.274, 14.762], [8.465, 0.237, 13.686], [5.659, 0.483, 14.228], [2.47, 3.119, 18.72], [7.448, 4.425, 16.619], [3.93, 8.981, 13.086], [3.869, 2.529, 13.113], [9.431, 8.806, 18.789], [10.281, 1.066, 15.077], [9.102, 4.554, 14.627], [5.656, 0.153, 18.52], [8.593, 0.669, 17.355], [4.07, 9.123, 17.105], [4.321, 1.668, 14.686], [2.077, 7.963, 18.424], [10.167, 1.115, 16.748], [3.826, 5.137, 14.058], [6.492, 5.146, 14.11], [6.862, 6.607, 11.987], [6.574, 7.83, 15.625]]}, "run_times": ["melt and quench of 2 cells with the learned potential PET-MAD, 64 runs (166 atoms): 2,913 to 5,235 s each on 4 vCPUs (AMD EPYC, Intel Xeon).", "r²SCAN relaxation, 128 runs (166 atoms): 122 to 1,188 s each on 16 vCPUs (AMD EPYC, Intel Xeon).", "HSE06 single point, 4 runs (166 atoms): 581 to 1,053 s each on 16 vCPUs (AMD EPYC)."]}